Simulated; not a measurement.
{"formula": "RbYCo2Cl8", "space_group": "C2/m", "property": "magnetic ground state among collinear orders", "method": {"name": "r²SCAN+U+rVV10 (U = 2.3 eV on Co)", "program": "dft", "known_error": "On oxides and halides with a U in our tests, it told rightly whether a magnet has a net moment or is an antiferromagnet in 158 of 184, missed measured ordered moments by 0.3 μB on average, and gave an order to 10 of 11 that really have none. Its competing phases and elements may have used any of our builds. Put on one zero, their energies agreed within 0.13 meV per atom in nine of ten, but about one magnetic run in fifty ended in another state."}, "notes": ["The moments are spins alone, and a site's is that within a sphere whose radius is about 0.4 of its atom's shortest bond.", "A label such as Cl1 counts that element's sites, in the structure's order.", "In our tests on five chlorides and bromides, the gap in r²SCAN with a U was up to 1.5 eV too narrow."], "caution": "Some of these results are doubtful; see the notes after them.", "values": {"magnetic_order": "antiferromagnetic", "kind_of_order_is_decided_in_this_method": true, "net_moment_μB_per_formula_unit": 0.0, "site_moments_μB": {"Co": [2.57, -2.57], "Cl1": [0.04, -0.04], "Cl2": [0.06, -0.06], "Cl3": [0.04, -0.04]}, "list_of_orders": [{"order": "spins opposed in none of the Co–Co pairs at 4.96 Å, all at 5.30 Å and half at 5.93 Å", "energy_meV_per_magnetic_atom": -0.8}, {"order": "spins opposed in all of the Co–Co pairs at 4.96 Å, all at 5.30 Å and half at 5.93 Å", "energy_meV_per_magnetic_atom": -0.6}, {"order": "the ground state's order (spins opposed in all of the Co–Co pairs at 4.96 Å, all at 5.30 Å and all at 5.93 Å)", "energy_meV_per_magnetic_atom": -0.6}, {"order": "spins opposed in none of the Co–Co pairs at 4.96 Å, none at 5.30 Å and half at 5.93 Å", "energy_meV_per_magnetic_atom": -0.6}, {"order": "parallel spins", "energy_meV_per_magnetic_atom": 0}]}, "structure": {"cell": {"a": 10.193, "b": 7.244, "c": 9.358, "beta": 99.3}, "sites": [["Rb", "2a", 0, 0, 0], ["Y", "2c", 0, 0, 0.5], ["Co", "4i", 0.3955, 0, 0.7219], ["Cl", "4i", 0.2571, 0, 0.5014], ["Cl", "4i", 0.3165, 0, 0.9278], ["Cl", "8j", 0.033, 0.2483, 0.7106]], "relaxed_in": "r²SCAN+U+rVV10 (U = 2.3 eV on Co)", "starting_structure": "a calculated one from the Alexandria database"}, "ground_state": {"method": "r²SCAN+U+rVV10", "program": "dft", "energy_above_hull_meV_per_atom": 86}, "notes_on_the_results": {"notes": ["By their coarse meshes of k-points, the list's energies can be several meV off.", "The lowest orders that were compared lie within 1 meV per magnetic atom of each other, so in this method the crystal would order only below about 10 K, if at all, unless other pairs of spins couple more strongly.", "Spins are opposed in all of the Co–Co pairs at 4.96 Å and in all at 5.30 Å. The spins form alternating (001) layers, 4.1 to 5.1 Å apart.", "This is the lowest state found from 18 collinear starts. The list's distances and energies, per Co, are from rougher runs with fewer k-points, on the structure relaxed from parallel spins. With the full k-points, and relaxed only where that promised a gain, this state lies 0.6 meV per Co below parallel spins. Relaxing this order promised next to no gain, so its structure is the one to which the parallel start relaxed. The order that is lowest in the list has no final run to set against this one, so the pattern of the opposed spins is in doubt. The list leaves out further states, from −0.4 up.", "The electrons with a U may settle in several states, and this is the lowest that a search found in this cell."]}}